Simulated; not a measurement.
{"formula": "Er2B2O5Cl2", "space_group": "Pbam", "property": "phonon spectrum", "method": {"name": "harmonic phonons by finite displacements in r²SCAN", "program": "Our DFT code for the forces and phonopy 4.13 for the interpolation, with our own scripts for the force constants and sums", "known_error": "In our tests of r²SCAN on insulators without moments, the highest optical frequency at Γ, without any longitudinal shift, was typically 1.3% from the measured one (91 crystals) and the entropy at 298 K 1.2% (62), with nine in ten within about 6 and 4%, but one soft polar mode was 30% too low."}, "notes": ["The force constants are from frozen waves at 8 distinct wavevectors, on a superlattice that is at least 10 Å across.", "The LO–TO splitting is from Born charges and ε∞ found by perturbation theory in our DFT code with r²SCAN.", "The sums over the modes are given whether or not the crystal survives to each temperature, and leave out anharmonicity and thermal expansion.", "The sums also lack the part of the 4f electrons that are held in the core.", "An instability between the calculated wavevectors could be missed, as could a weak one to a uniform strain.", "The Debye temperature is that of a Debye spectrum with the same mean frequency, and can lie far from the usual one, which rests on the sound waves.", "The dispersion's lines are in the reciprocal axes of the conventional cell, and run from Γ up to the wave that doubles the primitive cell. A point with * is interpolated, which is least sure for the lowest branches, and can make a real mode imaginary. At ζ = 0 the longitudinal modes have their shift for that direction. Only the lowest and the highest modes are listed, and … stands for the rest.", "Wavevectors q are in the reciprocal axes of the conventional cell.", "Our tests of these vibrations against measurement had no crystal with a partly filled 4f shell in the core.", "The remaining notes are on the crystal's structure and ground state.", "Er is calculated as trivalent, with its 4f electrons held in the core, so their moment and levels are left out. Its PAW file is pslibrary's, regenerated with an added f projector that was set by agreement with VASP.", "The gap in r²SCAN is usually too narrow, but the 4f levels that are left out, above all Pr's and Tb's, can really lie inside a wide gap, and make the real one narrower still."], "values": {"has_imaginary_modes": false, "highest_frequency_cm-1": 1490, "optical_frequencies_at_gamma_cm-1": [12, 14, 21, 30, 33, 41, 46, 52, 58, 60, 62, 66, 70, 71, 75, 75, 79, 81, 82, 83, 92, 94, 94, 102, 104, 106, 108, 113, 118, 119, 125, 128, 134, 135, 135, 138, 145, 148, 150, 150, 155, 155, 162, 168, 169, 175, 175, 180, 185, 191, 192, 196, 201, 212, 214, 216, 222, 248, 254, 256, 257, 258, 258, 264, 264, 266, 271, 271, 277, 281, 293, 305, 310, 340, 348, 351, 363, 415, 418, 436, 459, 477, 484, 500, 511, 514, 519, 528, 548, 651, 659, 660, 667, 676, 676, 676, 676, 701, 702, 702, 702, 715, 724, 731, 740, 878, 881, 883, 886, 1030, 1033, 1035, 1036, 1159, 1173, 1207, 1214, 1307, 1309, 1328, 1335, 1335, 1338, 1357, 1384, 1388, 1394, 1453, 1490], "frequencies_at_zone_boundary_cm-1": {"q = (0, 1/2, 0)": [12, 12, 15, 15, 31, 31, 38, 38, 44, 44, 56, 56, 63, 63, 69, 69, 73, 73, 75, 75, 80, 80, 93, 93, 96, 96, 100, 100, 104, 104, 115, 115, 120, 120, 127, 127, 136, 136, 141, 141, 146, 146, 153, 153, 161, 161, 166, 166, 171, 171, 190, 190, 192, 192, 201, 201, 212, 212, 220, 220, 251, 251, 258, 258, 260, 260, 265, 265, 271, 271, 280, 280, 294, 294, 308, 308, 346, 346, 360, 360, 417, 417, 455, 455, 479, 479, 509, 509, 521, 521, 533, 533, 659, 659, 666, 666, 676, 676, 676, 676, 702, 702, 702, 702, 722, 722, 736, 736, 880, 880, 884, 884, 1031, 1031, 1036, 1036, 1186, 1186, 1226, 1226, 1308, 1308, 1333, 1333, 1336, 1336, 1378, 1378, 1399, 1399, 1474, 1474], "q = (1/2, 0, 0)": [14, 14, 18, 18, 30, 30, 44, 44, 44, 44, 60, 60, 66, 66, 69, 69, 76, 76, 78, 78, 79, 79, 92, 92, 99, 99, 104, 104, 117, 117, 119, 119, 120, 120, 124, 124, 131, 131, 144, 144, 145, 145, 155, 155, 158, 158, 164, 164, 166, 166, 175, 175, 196, 196, 200, 200, 211, 211, 222, 222, 251, 251, 254, 254, 256, 256, 265, 265, 272, 272, 275, 275, 301, 301, 313, 313, 345, 345, 361, 361, 428, 428, 454, 454, 477, 477, 504, 504, 516, 516, 540, 540, 654, 654, 663, 663, 676, 676, 676, 676, 702, 702, 702, 702, 723, 723, 733, 733, 881, 881, 885, 885, 1033, 1033, 1035, 1035, 1164, 1164, 1202, 1202, 1324, 1324, 1330, 1330, 1344, 1344, 1349, 1349, 1442, 1442, 1486, 1486], "q = (1/2, 1/2, 0)": [14, 14, 18, 18, 30, 30, 44, 44, 49, 49, 57, 57, 68, 68, 70, 70, 74, 74, 76, 76, 83, 83, 91, 91, 95, 95, 102, 102, 118, 118, 121, 121, 122, 122, 124, 124, 136, 136, 145, 145, 149, 149, 150, 150, 160, 160, 164, 164, 166, 166, 170, 170, 194, 194, 200, 200, 214, 214, 221, 221, 251, 251, 256, 256, 263, 263, 265, 265, 269, 269, 271, 271, 305, 305, 306, 306, 348, 348, 359, 359, 429, 429, 449, 449, 478, 478, 504, 504, 523, 523, 534, 534, 655, 655, 663, 663, 676, 676, 676, 676, 702, 702, 702, 702, 726, 726, 731, 731, 882, 882, 883, 883, 1033, 1033, 1034, 1034, 1174, 1174, 1196, 1196, 1326, 1326, 1327, 1327, 1345, 1345, 1347, 1347, 1454, 1454, 1470, 1470], "q = (0, 0, 1/2)": [30, 31, 32, 34, 46, 46, 47, 52, 53, 56, 63, 63, 69, 70, 72, 75, 80, 80, 84, 87, 104, 106, 109, 116, 119, 122, 123, 124, 129, 130, 130, 133, 133, 134, 135, 142, 142, 145, 147, 147, 155, 168, 173, 174, 178, 179, 181, 184, 188, 191, 191, 198, 207, 210, 223, 227, 231, 236, 241, 245, 251, 251, 258, 261, 265, 271, 278, 284, 285, 286, 293, 293, 297, 315, 315, 319, 340, 349, 352, 363, 414, 418, 435, 452, 477, 481, 499, 504, 508, 515, 526, 542, 648, 656, 659, 660, 680, 681, 681, 683, 710, 711, 714, 715, 720, 721, 728, 734, 875, 880, 882, 883, 1029, 1033, 1034, 1035, 1157, 1172, 1177, 1193, 1305, 1306, 1320, 1325, 1331, 1333, 1344, 1350, 1383, 1389, 1433, 1444], "q = (1/2, 0, 1/2)": [33, 33, 44, 44, 48, 48, 54, 54, 65, 65, 67, 67, 70, 70, 74, 74, 77, 77, 96, 96, 113, 113, 116, 116, 116, 116, 123, 123, 126, 126, 128, 128, 131, 131, 141, 141, 142, 142, 154, 154, 159, 159, 162, 162, 171, 171, 177, 177, 188, 188, 196, 196, 214, 214, 228, 228, 229, 229, 245, 245, 248, 248, 261, 261, 274, 274, 276, 276, 284, 284, 292, 292, 311, 311, 319, 319, 344, 344, 361, 361, 425, 425, 439, 439, 476, 476, 502, 502, 512, 512, 535, 535, 652, 652, 658, 658, 680, 680, 682, 682, 712, 712, 715, 715, 721, 721, 729, 729, 878, 878, 881, 881, 1032, 1032, 1034, 1034, 1162, 1162, 1185, 1185, 1315, 1315, 1318, 1318, 1336, 1336, 1338, 1338, 1411, 1411, 1422, 1422], "q = (0, 1/2, 1/2)": [34, 34, 44, 44, 50, 50, 54, 54, 56, 56, 62, 62, 71, 71, 74, 74, 79, 79, 88, 88, 93, 93, 113, 113, 118, 118, 123, 123, 127, 127, 130, 130, 134, 134, 140, 140, 145, 145, 145, 145, 158, 158, 175, 175, 181, 181, 188, 188, 190, 190, 192, 192, 208, 208, 227, 227, 237, 237, 240, 240, 254, 254, 260, 260, 265, 265, 282, 282, 283, 283, 294, 294, 305, 305, 316, 316, 345, 345, 360, 360, 415, 415, 443, 443, 475, 475, 506, 506, 518, 518, 528, 528, 651, 651, 660, 660, 680, 680, 682, 682, 710, 710, 717, 717, 718, 718, 731, 731, 877, 877, 883, 883, 1030, 1030, 1035, 1035, 1168, 1168, 1182, 1182, 1306, 1306, 1323, 1323, 1332, 1332, 1347, 1347, 1386, 1386, 1438, 1438], "q = (1/2, 1/2, 1/2)": [34, 34, 42, 42, 48, 48, 54, 54, 68, 68, 70, 70, 70, 70, 76, 76, 76, 76, 86, 86, 117, 117, 118, 118, 120, 120, 121, 121, 127, 127, 128, 128, 131, 131, 143, 143, 145, 145, 148, 148, 158, 158, 167, 167, 168, 168, 175, 175, 189, 189, 193, 193, 216, 216, 224, 224, 238, 238, 239, 239, 254, 254, 256, 256, 274, 274, 275, 275, 284, 284, 292, 292, 313, 313, 315, 315, 346, 346, 358, 358, 426, 426, 439, 439, 478, 478, 500, 500, 521, 521, 527, 527, 654, 654, 656, 656, 681, 681, 682, 682, 713, 713, 714, 714, 723, 723, 727, 727, 880, 880, 880, 880, 1032, 1032, 1033, 1033, 1166, 1166, 1181, 1181, 1316, 1316, 1317, 1317, 1336, 1336, 1338, 1338, 1411, 1411, 1422, 1422]}, "dispersion_cm-1": {"(ζ, 0, 0)": {"ζ = 0": [0, 0, 0, 12, 14, 21, 30, 33, 41, 46, 52, 58, 60, 62, 66, 70, 75, "…", 1388, 1394, 1453, 1483, 1490], "ζ = 1/4*": [8, 13, 15, 20, 29, 30, 32, 42, 45, 47, 52, 60, 61, 64, 66, "…", 1364, 1421, 1451, 1484, 1489], "ζ = 1/2": [14, 14, 18, 18, 30, 30, 44, 44, 44, 44, 60, 60, 66, 66, 69, 69, 76, 76, 78, 78, 79, 79, 92, 92, 99, 99, 104, 104, 117, 117, "…", 1330, 1330, 1344, 1344, 1349, 1349, 1442, 1442, 1486, 1486]}, "(0, ζ, 0)": {"ζ = 0": [0, 0, 0, 12, 14, 21, 30, 33, 41, 46, 52, 58, 60, 62, 70, 70, 71, "…", 1384, 1388, 1411, 1453, 1490], "ζ = 1/4*": [7, 12, 13, 20, 20, 30, 32, 38, 42, 45, 51, 57, 59, 63, 69, "…", 1381, 1393, 1407, 1460, 1485], "ζ = 1/2": [12, 12, 15, 15, 31, 31, 38, 38, 44, 44, 56, 56, 63, 63, 69, 69, 73, 73, 75, 75, 80, 80, 93, 93, 96, 96, 100, 100, 104, 104, "…", 1333, 1333, 1336, 1336, 1378, 1378, 1399, 1399, 1474, 1474]}, "(0, 0, ζ)": {"ζ = 0": [0, 0, 0, 12, 14, 21, 30, 34, 41, 46, 52, 58, 60, 62, 66, 70, 71, "…", 1384, 1388, 1394, 1453, 1490], "ζ = 1/4*": [15, 20, 50, 52, 54, 56, 56, 57, 63, 65, 66, 69, 72, 72, 77, "…", 1364, 1384, 1391, 1442, 1465], "ζ = 1/2": [30, 31, 32, 34, 46, 46, 47, 52, 53, 56, 63, 63, 69, 70, 72, "…", 1350, 1383, 1389, 1433, 1444]}}, "density_of_states": {"bin_width_cm-1": 100, "percent_of_modes": [19, 22, 15, 6, 5, 5, 6, 6, 3, 0, 3, 3, 0, 7, 2]}, "mean_frequency_cm-1": 446, "mean_frequency_by_element_cm-1": {"Er": 133, "B": 905, "O": 511, "Cl": 138}, "debye_temperature_of_the_mean_frequency_K": 856, "widest_gap_cm-1": 143, "branch_groups": [{"branches": 76, "range_cm-1": [0, 330], "kinetic_energy_percent": {"O": 33, "Cl": 31, "Er": 31}}, {"branches": 4, "range_cm-1": [339, 368], "kinetic_energy_percent": {"O": 84}}, {"branches": 4, "range_cm-1": [414, 459], "kinetic_energy_percent": {"O": 90}}, {"branches": 2, "range_cm-1": [475, 484], "kinetic_energy_percent": {"O": 82, "B": 15}}, {"branches": 6, "range_cm-1": [499, 548], "kinetic_energy_percent": {"O": 84, "B": 15}}, {"branches": 4, "range_cm-1": [648, 667], "kinetic_energy_percent": {"O": 88, "B": 12}}, {"branches": 4, "range_cm-1": [676, 683], "kinetic_energy_percent": {"B": 83, "O": 17}}, {"branches": 8, "range_cm-1": [701, 740], "kinetic_energy_percent": {"O": 58, "B": 41}}, {"branches": 4, "range_cm-1": [875, 886], "kinetic_energy_percent": {"O": 84, "B": 16}}, {"branches": 4, "range_cm-1": [1029, 1036], "kinetic_energy_percent": {"O": 99}}, {"branches": 4, "range_cm-1": [1157, 1231], "kinetic_energy_percent": {"B": 62, "O": 37}}, {"branches": 12, "range_cm-1": [1305, 1490], "kinetic_energy_percent": {"B": 72, "O": 27}}], "zero_point_energy_meV_per_atom": 83.0, "vibrational_free_energy_meV_per_atom": {"50 K": 82, "100 K": 79, "200 K": 66, "298 K": 46, "600 K": -50, "1000 K": -228}, "vibrational_entropy_J_per_K_mol_atoms": {"50 K": 3.1, "100 K": 8.2, "200 K": 16.7, "298 K": 23.1, "600 K": 36.9, "1000 K": 48.5}, "isochoric_heat_capacity_J_per_K_mol_atoms": {"50 K": 5.1, "100 K": 9.8, "200 K": 14.7, "298 K": 17.5, "600 K": 21.7, "1000 K": 23.5}, "isochoric_specific_heat_at_298_K_J_per_g_K": 0.379, "mean_on_site_force_constant_N_per_m": {"Er": 238, "B": 640, "O": 366, "Cl": 60}, "rms_displacement_along_one_axis_at_298_K_Å": {"Er": 0.088, "B": 0.093, "O": 0.11, "Cl": 0.192}, "rms_displacement_along_one_axis_at_0_K_Å": {"Er": 0.033, "B": 0.055, "O": 0.061, "Cl": 0.074}, "rms_displacement_by_axis_at_298_K_Å": {"Er": {"a": 0.072, "b": 0.069, "c": 0.116}, "B": {"a": 0.075, "b": 0.073, "c": 0.124}, "O": {"a": 0.077, "b": 0.076, "c": 0.157}, "Cl": {"a": 0.243, "b": 0.202, "c": 0.106}}}, "structure": {"cell": {"a": 9.99, "b": 14.765, "c": 5.257}, "sites": [["Er", "4g", 0.0299, 0.1211, 0], ["Er", "4g", 0.07, 0.6087, 0], ["B", "4g", 0.1972, 0.2669, 0], ["B", "4g", 0.2446, 0.9342, 0], ["O", "4g", 0.0617, 0.2757, 0], ["O", "4g", 0.128, 0.4634, 0], ["O", "4g", 0.1335, 0.9876, 0], ["O", "4g", 0.2125, 0.84, 0], ["O", "4g", 0.2425, 0.1803, 0], ["Cl", "4h", 0.0097, 0.1309, 0.5], ["Cl", "4h", 0.0859, 0.6108, 0.5]], "relaxed_in": "r²SCAN", "starting_structure": "a measured one from the Crystallography Open Database"}, "ground_state": {"method": "r²SCAN", "program": "our DFT code", "energy_above_hull_meV_per_atom": 6, "magnetic_order_without_4f_moments": "none"}, "notes_on_the_results": {"notes": ["The optical frequencies at Γ are without the shift of the longitudinal modes, which takes none above the highest.", "The zone's boundary is listed only where a wave doubles the cell. The softest mode there has 80% of its kinetic energy on Er and 12% on Cl, and moves the atoms mostly along c. Er moves furthest."]}, "run_times": {"this_property": ["Our DFT code, r²SCAN single point, 194 runs: from 23 s (44 atoms, 32 k-points) to 2.1 min (88 atoms, 16 k-points) on 16 vCPUs, summing to 3.0 h.", "Our DFT code, r²SCAN DFPT permittivity and Born charges with their ground state (44 atoms, 16 k-points): 4.2 min on 16 vCPUs (AMD EPYC).", "phonopy, phonon spectrum and thermal properties from given force constants (44 atoms): 10 s on 4 vCPUs (AMD EPYC).", "phonopy, phonon density of states from given force constants (44 atoms): 4 s on 4 vCPUs (AMD EPYC).", "phonopy, phonon dispersion from given force constants (44 atoms): 2 s on 4 vCPUs (AMD EPYC).", "Together these used 50 vCPU-hours."]}}